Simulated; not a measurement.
{"formula": "Cu2OSe", "space_group": "Cmcm", "property": "relaxed structure and formation energy", "method": {"name": "r²SCAN", "program": "dft", "known_error": "On compounds other than oxides and halides in our tests, it missed measured formation enthalpies by 0.06 eV per atom and volumes by 1.6% on average. Its competing phases and elements may have used any of our builds. Put on one zero, their energies agreed within 0.13 meV per atom in nine of ten, but about one magnetic run in fifty ended in another state."}, "notes": ["A learned potential took the relaxation's first steps, and DFT finished it. No distortion of lower symmetry was looked for, except any that an order of spins or orbitals brings, so the crystal may be unstable against one.", "The hull is built from a list of measured and predicted phases of these elements, in the same method. Most of those were relaxed by a learned potential and then loosely by DFT, which in a few left the potential's cell as it was.", "In our tests the cohesive energies of 22 transition metals missed by 0.4 eV per atom on average, and a compound carries its elements' errors in proportion.", "The states at the Fermi level are averaged over about 0.1 eV.", "A label such as Cu1 counts that element's sites, in the structure's order.", "The formation energy is relative to fcc Cu, O₂ molecules and trigonal Se.", "Our list of phases has no other structure of this formula, so none was compared.", "r²SCAN binds monovalent Cu in oxides too weakly against divalent Cu and the metal, by about 0.1 eV for each Cu atom in our test against measurement. So it makes Cu₂O unstable against CuO and Cu, though the real one is stable."], "structure": {"cell": {"a": 3.188, "b": 11.495, "c": 6.052}, "sites": [["Cu", "4a", 0, 0, 0], ["Cu", "4c", 0, 0.2982, 0.25], ["O", "4c", 0, 0.9032, 0.25], ["Se", "4c", 0, 0.6452, 0.25]], "relaxed_in": "r²SCAN", "before_relaxation": {"source": "a calculated one from the Open Quantum Materials Database", "space_group": "Pnma", "cell": {"a": 5.992, "b": 3.188, "c": 11.55}, "sites": [["Cu", "4c", 0.0193, 0.25, 0.2485], ["Cu", "4c", 0.2497, 0.25, 0.952], ["O", "4c", 0.2672, 0.25, 0.3484], ["Se", "4c", 0.2331, 0.25, 0.6054]]}}, "values": {"formation_energy_eV_per_atom": -0.399, "energy_above_hull_meV_per_atom": 88, "cohesive_energy_eV_per_atom": 3.69, "band_gap_eV": 0.0, "states_at_fermi_level_per_eV_per_atom": 0.43, "unenhanced_sommerfeld_coefficient_mJ_per_K2_per_mol_of_atoms": 1.02, "density_g_per_cm3": 6.65, "volume_Å3_per_atom": 13.86, "magnetic_order": "none", "dimensions_of_bonding": 3, "is_polar": false, "nearest_neighbours_Å": {"Cu–O": 1.88, "Cu–Se": 2.37}, "neighbours": {"Cu1": "2 O at 1.88 Å (180° apart) and 4 Se at 2.76 Å [CuO₂Se₄ octahedron, angles 71 to 109°]", "Cu2": "2 O at 2.00 Å (106° apart) and 4 Se (2 at 2.37 and 2 at 3.10 Å)", "O": "4 Cu (2 at 1.88 and 2 at 2.00 Å)", "Se": "8 Cu (2 at 2.37, 4 at 2.76 and 2 at 3.10 Å, the nearest two 84° apart)"}, "shortest_distances_of_other_pairs_Å": {"Cu–Cu": 3.03}, "lowest_mixture_of_other_formulas": [{"formula": "CuO", "space_group": "C2/c", "share_of_atoms": 0.5, "formation_energy_eV_per_atom": -0.771, "structure_is_from": "the Materials Project"}, {"formula": "CuSe", "space_group": "P-3m1", "share_of_atoms": 0.5, "formation_energy_eV_per_atom": -0.203, "structure_is_from": "our own calculations"}], "energy_above_that_mixture_meV_per_atom": 88}, "notes_on_the_results": {"notes": ["The crystal's relaxation began in space group Pnma with 16 atoms in the primitive cell, and ended within 0.03 Å of the higher symmetry of space group Cmcm.", "Through its 2 O and 4 Se, Cu1 shares faces with 2 Cu, edges with 8 Cu, and corners with 12 Cu (Cu–Se–Cu 106 to 147°). Through its 2 O and 4 Se, Cu2 shares edges with 12 Cu, and corners with 10 Cu (Cu–Se–Cu 132 to 156°).", "No lower state came from starting with parallel or opposed spins."]}, "run_times": {"relaxation_and_ground_state": ["The learned potential PET-MAD, first guess at the structure, which DFT may not use (16 atoms): 17 s on 4 vCPUs (AMD EPYC).", "r²SCAN single point, 8 runs: from 11 s (8 atoms, 400 k-points, light settings) to 29 s (16 atoms, 48 k-points, spin-polarised) on 4 vCPUs (AMD EPYC), summing to 2.7 min.", "r²SCAN single point, 13 runs (spin-polarised, light settings): from 10 s (8 atoms, 400 k-points) to 54 s (32 atoms, 108 k-points) on 16 vCPUs, summing to 4.9 min.", "r²SCAN relaxation, 4 runs: from 9 s (8 atoms, 400 k-points, 3 steps) to 25 s (16 atoms, 396 k-points, 4 steps) on 16 vCPUs (AMD EPYC), summing to 76 s.", "r²SCAN single point with band energies (8 atoms, 400 k-points, bands at 374 k-points): 14 s on 16 vCPUs (AMD EPYC).", "Together these used 1.9 vCPU-hours."]}}